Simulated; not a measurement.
{"formula": "RbK2BAs2", "space_group": "C2/c", "property": "relaxed structure and formation energy", "method": {"name": "r²SCAN+rVV10", "program": "dft"}, "notes": ["A learned potential took the relaxation's first steps, and DFT finished it. No distortion of lower symmetry was looked for, except any that an order of spins or orbitals brings, so the crystal may be unstable against one.", "The hull is built from a list of measured and predicted phases of these elements, in the same method. Most of those were relaxed by a learned potential and then loosely by DFT, which in a few left the potential's cell as it was.", "Our list of phases has no other structure of this formula, so none was compared.", "The gap in r²SCAN+rVV10 is typically 20 to 30% too narrow, by our tests."], "values": {"formation_energy_eV_per_atom": -0.497, "energy_above_hull_meV_per_atom": 0, "cohesive_energy_eV_per_atom": 3.01, "band_gap_eV": 1.79, "gap_is_direct": false, "least_direct_gap_eV": 2.14, "density_g_per_cm3": 2.84, "volume_Å3_per_atom": 31.56, "magnetic_order": "none", "dimensions_of_bonding": 3, "is_polar": false, "nearest_neighbours_Å": {"B–As": 1.87, "K–B": 3.1, "Rb–B": 3.34}, "neighbours": {"Rb": "1 B at 3.34 Å, 6 As (2 at 3.51, 2 at 3.53 and 2 at 3.86 Å) and 6 K (2 at 3.55, 2 at 4.29 and 2 at 4.30 Å)", "K": "2 B at 3.10 and 3.41 Å, 5 As at 3.41 to 3.65 Å, 3 Rb (1 at 3.55, 1 at 4.29 and 1 at 4.30 Å) and 1 K at 3.65 Å [1 more As at 4.20 Å]", "B": "2 As at 1.87 Å (178° apart), 4 K (2 at 3.10 and 2 at 3.41 Å) and 1 Rb at 3.34 Å", "As": "1 B at 1.87 Å, 5 K at 3.41 to 3.65 Å and 3 Rb (1 at 3.51, 1 at 3.53 and 1 at 3.86 Å)"}, "lowest_mixture_of_other_formulas": [{"formula": "K3BAs2", "space_group": "C2/c", "share_of_atoms": 0.667, "formation_energy_eV_per_atom": -0.495, "structure_is_from": "the Materials Project"}, {"formula": "Rb3BAs2", "space_group": "C2/c", "share_of_atoms": 0.333, "formation_energy_eV_per_atom": -0.5, "structure_is_from": "the Materials Project"}], "energy_above_that_mixture_meV_per_atom": 0}, "structure": {"cell": {"a": 9.75, "b": 8.974, "c": 9.298, "beta": 111.42}, "sites": [["Rb", "4e", 0, 0.1502, 0.25], ["K", "8f", 0.2037, 0.4481, 0.9827], ["B", "4e", 0, 0.7779, 0.25], ["As", "8f", 0.1329, 0.226, 0.6479]], "relaxed_in": "r²SCAN+rVV10", "before_relaxation": {"source": "a calculated one, made by putting other elements into a structure from the Materials Project or the Crystallography Open Database and relaxing it with the learned potential PET-OMat", "space_group": "C2/c", "cell": {"a": 10.227, "b": 9.215, "c": 9.093, "beta": 109.11}, "sites": [["Rb", "4e", 0, 0.1396, 0.25], ["K", "8f", 0.1939, 0.4502, 0.9804], ["B", "4e", 0, 0.7767, 0.25], ["As", "8f", 0.1406, 0.2267, 0.657]]}}, "notes_on_the_results": {"notes": ["The formation energy is relative to bcc Rb, bcc K, α-rhombohedral B and grey As.", "No moments survive from a start with parallel spins.", "The band gap is indirect, from the zone-boundary point k = (1, 0, 0) to Γ. The least direct gap lies at a point near k = (0.55, 0, −0.47). Here k is in the reciprocal axes of the conventional cell."], "on_the_method": {"known_error": "On compounds with a large volume per atom in our tests, it missed measured formation enthalpies by 0.06 eV per atom and volumes by 1.7% on average. Its competing phases and elements may have used any of our builds. Put on one zero, their energies agreed within 0.13 meV per atom in nine of ten, but about one magnetic run in fifty ended in another state."}}, "run_times": {"relaxation_and_ground_state": ["The learned potential PET-MAD, first guess at the structure, which DFT may not use (12 atoms): 12 s on 4 vCPUs (Intel Xeon).", "r²SCAN+rVV10 single point (12 atoms, 32 k-points, spin-polarised): 32 s on 4 vCPUs (Intel Xeon).", "r²SCAN+rVV10 single point (12 atoms, 128 k-points): 7 s on 16 vCPUs (Intel Xeon).", "r²SCAN+rVV10 relaxation (12 atoms, 32 k-points, 5 steps): 7 s on 16 vCPUs (AMD EPYC).", "r²SCAN+rVV10 single point with band energies (12 atoms, 30 k-points, bands at 72 k-points): 12 s on 16 vCPUs (Intel Xeon).", "r²SCAN+rVV10 single point with band energies (12 atoms, 30 k-points, bands at 20 k-points): 31 s on 4 vCPUs (Intel Xeon).", "Together these used 12 vCPU-minutes."]}}